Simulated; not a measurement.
{"formula": "In3AlAs4", "space_group": "P-43m", "property": "a dopant's or impurity's charge states, levels and formation energy", "of": {"defect": "Ge on In's site"}, "series": ["Guests on In's site in In3AlAs4 (P-43m)", "Ge on In's site in different crystals"], "results": {"r²SCAN+rVV10": {"method": {"name": "r²SCAN+rVV10 supercell at one k-point, searched from several starting structures in PBEsol, corrected for its size, and set against HSE06's band edges, with the energies of the states that are stable or nearly so from a larger supercell of 96 atoms at four k-points", "program": "VASP 6.6.1 for the supercells and the alignment of the band edges, and our DFT code for the host's permittivities, gap in HSE06 and competing phases, with our own scripts for the search, the relaxations and the size correction", "known_error": "As it's run here, 16 levels of single donors were 0.12 eV from measured ones on average, or 39% of their mean depth. It gave no value for 4 more, which may be the harder ones. The tests of the method as it's run here weren't blind: the calculation, and our rules for which values count, were refined after results on those cases had been seen, though nothing was fitted to them. With earlier builds and no larger supercell, a blind test missed our pass mark on 20 donors, whose depths were 0.15 eV from measured ones on average (75% of the mean depth). Formation energies were checked only for 8 interstitial 3d metals in Si, and were 0.43 eV (16%) from measured ones on average, and mostly too low.", "formation_energies": "They are VASP's, all raised by 0.01 eV, which is our DFT code's difference from it on single points at a charge of +1, each with its own elements. That is because VASP's PAW files here are lighter."}, "values": {"host_band_gap_in_HSE06_eV": 1.04, "stable_charges": [1, 0], "transition_levels": [{"charges": "+1/0", "rests_on": "a hydrogen-like model with r²SCAN's band mass", "above_valence_band_eV": 1.03, "below_conduction_band_eV": 0.0, "kind": "shallow donor"}], "formation_energy_with_fermi_level_at_valence_band_top_eV": {"+1": -0.34, "0": 0.69}, "formation_energy_with_fermi_level_in_mid_gap_eV": 0.18, "growth_for_these_energies": {"favours_the_defect": "most", "chemical_potentials_from_elements_at_0_K_eV": {"Ge": 0.0, "In": -0.61}, "in_equilibrium_with": ["the phases into which the crystal would decompose, in its place", "solid GeAs from the Materials Project", "solid InAs from the Materials Project"]}}, "bader_charges": {"method": "Bader's partition of r²SCAN+rVV10's density in our DFT code, on VASP's structures and spins, in units of e. They are usually much smaller than formal charges.", "by_the_cell's_charge": {"+1": {"guest": 0.56, "atom_that_it_replaces": 0.84, "nearest_neighbours": [{"element": "As", "count": 4, "mean_charge": -0.97, "in_the_perfect_crystal": -1.15}]}}}, "second_code": {"method": "Our DFT code repeated the stable states in r²SCAN+rVV10 as single points on VASP's structures and spins, with its own PAW files and its own energies of the elements. It then searched each for a lower electronic state, with the spin free and the atoms held. The structures, the band edges, any change in a larger supercell and any hydrogen-like estimate are taken from the first calculation, so those aren't checked.", "formation_energy_from_the_elements_in_mid_gap": {"VASP_eV": 0.78, "dft_eV": 0.79, "difference_as_percent": 1.0}, "search_by_charge": {"+1": "It found no state more than 0.05 eV lower."}}}, "HSE06": {"method": {"name": "HSE06 supercell at one k-point, with the atoms relaxed from where r²SCAN+rVV10 left them after a search in PBEsol, and corrected for its size, with r²SCAN+rVV10's changes of energy in a larger supercell of 96 atoms at four k-points", "program": "Our DFT code, after the semilocal runs in VASP 6.6.1, with our own scripts for the search, the relaxations and the size correction", "known_error": "As it's run here, 19 levels of single donors were 0.10 eV from measured ones on average, or 32% of their mean depth. It gave no value for 1 more, which may be the harder ones. The tests of the method as it's run here weren't blind: the calculation, and our rules for which values count, were refined after results on those cases had been seen, though nothing was fitted to them. With an earlier build of VASP, no larger supercell and the atoms held, a blind test missed our pass mark on 20 donors, whose depths were 0.13 eV from measured ones on average (59% of the mean depth)."}, "values": {"host_band_gap_eV": 1.04, "stable_charges": [1, 0], "transition_levels": [{"charges": "+1/0", "rests_on": "a hydrogen-like model with r²SCAN's band mass", "above_valence_band_eV": 1.04, "below_conduction_band_eV": 0.0, "kind": "shallow donor"}]}}, "DD-RSH-CAM": {"method": {"name": "DD-RSH-CAM supercell at one k-point, with the atoms relaxed from where r²SCAN+rVV10 left them after a search in PBEsol, and corrected for its size, with r²SCAN+rVV10's changes of energy in a larger supercell of 96 atoms at four k-points", "program": "Our DFT code, after the semilocal runs in VASP 6.6.1, with our own scripts for the search, the relaxations and the size correction", "known_error": "As it's run here, 20 levels of single donors were 0.15 eV from measured ones on average, or 50% of their mean depth, and mostly too deep. The tests of the method as it's run here weren't blind: the calculation, and our rules for which values count, were refined after results on those cases had been seen, though nothing was fitted to them. With an earlier build of VASP, no larger supercell and the atoms held, a blind test missed our pass mark on 17 donors, whose depths were 0.19 eV from measured ones on average (79% of the mean depth)."}, "values": {"host_band_gap_eV": 1.15, "stable_charges": [1, 0], "transition_levels": [{"charges": "+1/0", "rests_on": "a hydrogen-like model with r²SCAN's band mass", "above_valence_band_eV": 1.15, "below_conduction_band_eV": 0.0, "kind": "shallow donor"}]}}}, "agreement": "The functionals r²SCAN+rVV10, HSE06 and DD-RSH-CAM agree that this defect can turn positive (a donor level), and that it is stable at a charge of +1 and 0. A level counts here however deep it is, and needn't dope the crystal. The one level that can be compared is (+1/0): r²SCAN+rVV10, HSE06 and DD-RSH-CAM make it shallow by the same hydrogen-like model, and differ by 1% of the gap. These results aren't independent: the hybrids start from r²SCAN+rVV10's structures and spins, or from each other's, and try no other charge, and r²SCAN+rVV10 takes HSE06's band edges.", "formation_energy_from_the_elements_in_mid_gap": {"about": "The guest comes from its element at 0 K, and any atom that it replaces returns to its own, so no compound limits their chemical potentials. The Fermi level is in the middle of HSE06's gap, and each method has its own lowest charge there. The elements have r²SCAN's structures and magnetic orders in each method, but for weak moments and moves worth under 0.05 eV, and any change that r²SCAN found in a larger supercell is added in each. Unless it's noted otherwise, the r²SCAN and rev-vdW-DF2 values are VASP's, shifted by our DFT code's difference from it on single points in r²SCAN. The HSE06 value comes from the same code and supercells as its levels, with no dispersion forces. The rev-vdW-DF2 value comes from single points in VASP on r²SCAN's structures and spins, at each charge within 0.5 eV of the lowest in r²SCAN. HSE06's and rev-vdW-DF2's formation energies haven't been checked against measurements.", "r²SCAN+rVV10": {"program": "VASP, shifted towards our DFT code", "charge": 1, "energy_eV": 0.79}, "HSE06": {"program": "our DFT code", "charge": 1, "energy_eV": 0.66, "by_charge_with_fermi_level_at_valence_band_top_eV": {"+1": 0.14}}, "rev-vdW-DF2": {"program": "VASP, shifted towards our DFT code", "charge": 1, "energy_eV": 0.38}, "agreement": {"on_the_sign": "they agree", "spread_eV": 0.41, "spread_as_percent_of_the_mean_size": 67}}, "explaining_quantities": {"about": "These are for the first supercell, and the charges that came out stable, except those whose energy is only an estimate. Each functional relaxes from the last one's structure, and stops once it's predicted to gain under 8 meV more (16 in r²SCAN, after its first step), so distances may be a few hundredths of an Å off its own minimum, or still the last one's. One k-point can split bonds that should be equal, by as much as 6% for a soft centre in a narrow gap, and so a splitting of that size doesn't show a real distortion. A guest's move off its site may be false too. Orbitals are Kohn–Sham ones at the supercell's one k-point, which misses the band edges, and count from that functional's own valence-band top with no correction for the cell's charge, so they aren't transition levels. The nearest atoms needn't all be bonded.", "host_band_edges_on_r²SCAN+rVV10's_structure_with_the_mean_potentials_aligned": {"r²SCAN+rVV10": {"valence_band_top_eV": 0.0, "conduction_band_bottom_eV": 0.74}, "HSE06": {"valence_band_top_eV": -0.17, "conduction_band_bottom_eV": 0.87}}, "host_static_permittivity_in_r²SCAN_principal_values": [13.6, 13.6, 13.6], "r²SCAN+rVV10": {"moments_and_shares": "within VASP's atomic spheres", "nearest_atoms_of_the_replaced_atom_Å": {"As": [2.62, 2.62, 2.62, 2.63]}, "by_charge": {"+1": {"no_atom_moved_in_this_functional": true, "nearest_atoms_Å": {"As": [2.47, 2.47, 2.48, 2.48]}, "guest_off_its_site_Å": 0.01, "largest_move_of_a_host_atom_Å": 0.16, "the_cell's_moment_μB": 0, "highest_filled_orbital": {"eV": -0.51, "percent_on_the_guest": 0}, "lowest_empty_orbital": {"eV": 1.45, "percent_on_the_guest": 23}}}}, "HSE06": {"moments_and_shares": "Hirshfeld's and Voronoi's, in our DFT code", "nearest_atoms_of_the_replaced_atom_Å": {"As": [2.62, 2.62, 2.62, 2.63]}, "by_charge": {"+1": {"no_atom_moved_in_this_functional": true, "nearest_atoms_Å": {"As": [2.47, 2.47, 2.48, 2.48]}, "guest_off_its_site_Å": 0.01, "largest_move_of_a_host_atom_Å": 0.16, "the_cell's_moment_μB": 0, "highest_filled_orbital": {"eV": -0.56, "percent_on_the_guest": 0}, "lowest_empty_orbital": {"eV": 1.85, "percent_on_the_guest": 12}}}}, "DD-RSH-CAM": {"moments_and_shares": "Hirshfeld's and Voronoi's, in our DFT code", "nearest_atoms_of_the_replaced_atom_Å": {"As": [2.62, 2.62, 2.62, 2.63]}, "by_charge": {"+1": {"no_atom_moved_in_this_functional": true, "nearest_atoms_Å": {"As": [2.47, 2.47, 2.48, 2.48]}, "guest_off_its_site_Å": 0.01, "largest_move_of_a_host_atom_Å": 0.16, "the_cell's_moment_μB": 0, "highest_filled_orbital": {"eV": -0.55, "percent_on_the_guest": 0}, "lowest_empty_orbital": {"eV": 1.95, "percent_on_the_guest": 12}}}}}, "structure": {"host": {"relaxed_in": "r²SCAN+rVV10", "relaxed_by": "our DFT code", "cell": {"a": 5.973}, "sites": [["In", "3c", 0, 0.5, 0.5], ["Al", "1a", 0, 0, 0], ["As", "4e", 0.2392, 0.2392, 0.2392]], "starting_structure": "an ordered model of a disordered alloy, made by putting other elements into a structure from the Materials Project or the Crystallography Open Database and relaxing it with the learned potential PET-OMat"}, "defect_in_r²SCAN+rVV10": {"supercell_vectors_Å": [[-5.973, -5.973, 5.973], [-5.973, 5.973, 5.973], [-5.973, 0.0, -11.945]], "the_16_nearest_atoms_from_the_guest_by_charge_Å": {"+1": [["As", -1.37, 1.46, -1.46], ["As", -1.37, -1.46, 1.46], ["As", 1.37, 1.46, 1.46], ["As", 1.37, -1.46, -1.46], ["Al", 0.04, -2.94, 2.94], ["Al", -0.04, -2.94, -2.94], ["Al", -0.03, 2.94, 2.95], ["Al", 0.04, 2.94, -2.96], ["In", -2.98, -2.96, -0.05], ["In", -2.98, 2.95, 0.03], ["In", 2.98, -2.96, 0.04], ["In", 2.99, 2.95, -0.04], ["In", -2.99, -0.04, -2.96], ["In", 2.99, -0.04, 2.96], ["In", -2.97, 0.03, 2.98], ["In", 2.98, 0.03, -2.98]]}}}, "notes": {"on all the methods": ["Charges from +1 to −1 were calculated, in a supercell of 48 atoms whose images lie 10.3 Å apart. There, at one mean-value k-point, away from Γ, VASP relaxed 19 defect structures with PBEsol, and then, with r²SCAN+rVV10, the best at each charge that the defect held. A relaxation stops, often at its first step in the second functional, once it is predicted to gain under 4 meV more in the first or 8 meV in the second (16 after its first step), and that gain is counted. One that runs out of steps may have up to 50 meV left. The size correction (after Kumagai and Oba) uses a static permittivity of 13.6. Of the structures in PBEsol, 8 began from random distortions, at charges of +1 and 0. Where PBEsol left other forms near the best there, the lowest few were relaxed in r²SCAN+rVV10 too. That stage found no clearly lower state that is counted.", "At a charge of +1, it has 4 As at 2.48 Å, where In had 4 As at 2.63 Å.", "Only the nearest neighbours are listed, so longer bonds may be left out.", "Every value leaves out spin–orbit coupling, which in r²SCAN+rVV10 narrows the host's gap by 0.10 eV (14%).", "The host was relaxed with its symmetry kept. On a coarser k-mesh that both codes took, VASP's gap with the supercell's PAW files differs from our DFT code's in HSE06 by −0.013 eV (−1.3%), and in DD-RSH-CAM by −0.074 eV (−6.4%). The conduction-band bottom is set by our DFT code's gap, so depths below it from VASP's cells would change by as much against VASP's own.", "DD-RSH-CAM's share of exact exchange comes from the electronic permittivity in r²SCAN, and wasn't made self-consistent. Fitted to the screening in the random-phase approximation on r²SCAN's bands, its inverse range is 1.17 Å⁻¹.", "The search can still miss a lower structure. In 91 settled defects of a random sample, twelve further random starting structures at each charge that they held lowered the least energy at some Fermi level by over 0.1 eV in 11, in r²SCAN's first supercell. The median of those falls was 0.4 eV (17% of the gap), and the largest 1.9 eV. Counting unstable charges too, 27 of 424 states fell by over 0.1 eV. This record's values include no such further random structures.", "To scale any error here, 0.1 eV is 9.6% of this crystal's gap in HSE06. The tests and other runs of ours that the methods' notes cite mostly used earlier builds of the programs."], "on r²SCAN+rVV10": ["Aligned by the mean electrostatic potential, HSE06's valence-band top lies 0.17 eV below r²SCAN+rVV10's, and its conduction-band bottom 0.13 eV above r²SCAN+rVV10's, whose gap is 0.74 eV with the supercell's settings. Unless it is said below, a deep level stays put while those edges move, so its depth changes by that edge's shift.", "With r²SCAN+rVV10, VASP also relaxed the states that are stable or nearly so in a larger supercell, of 96 atoms whose images lie 14.6 Å apart, and corrected them likewise. That changed their energies by +0.04 eV at +1. In that cell they and the perfect crystal were last relaxed with four k-points in place of one, which by itself changed their energies by up to 0.01 eV. The results include those changes, while the structures are the first cell's. Any other charge takes the change of the nearest one that was repeated. Counting from the valence-band top, the first cell alone gave (+1/0) shallow, under 0.01 eV from the conduction-band bottom by a hydrogen-like model.", "The level (+1/0) is shallow: no deeper state of its electron was found by a search that began in PBEsol, and a hydrogen-like model with a calculated band mass of 0.076 free-electron masses binds it by under 0.01 eV.", "These energies put the crystal 8 meV per atom above its competing phases of other formulas, which is within the functional's error, so it is taken as level with them, which narrows the chemical potentials' range or fixes them.", "With the Fermi level at the valence-band top, the formation energy is 2.72 eV at a charge of −1. By these runs that charge is never stable, and in a larger cell the defect may not keep it.", "With the Fermi level less than 0.34 eV above the valence-band top its energy is below zero, so it would form until it had pushed the Fermi level back.", "The chemical potentials rest on energies at 0 K in r²SCAN+rVV10, by our DFT code, of the elements, the host and any competing phases, each relaxed within its symmetry and searched for lower magnetic states in small cells. Those phases were picked from lists of known and predicted crystals by earlier calculations and learned potentials' estimates, so one may have been missed. Unmeasured cells that seem to be only the host with a little of the guest weren't counted.", "The formation energy depends only on the difference between the two chemical potentials, and other pairs may give the same."], "on HSE06": ["Our DFT code then relaxed the perfect cell and three of the defect's structures in HSE06, on the same lattice but without dispersion forces. The perfect cell's atoms hardly moved. The valence-band top and the gap of 1.04 eV are HSE06's by our DFT code for the crystal's own cell, whose atoms were relaxed likewise, but on a k-mesh and with its symmetry kept. That hardly changed the gap.", "At each structure's end our DFT code searched for a lower electronic state, with the net spin free. The atoms were held in that search, so it can miss a state that is lower only once they have moved. For the states that count it found none more than 0.03 eV lower.", "With r²SCAN+rVV10, VASP also relaxed the states that are stable or nearly so in a larger supercell, of 96 atoms whose images lie 14.6 Å apart, and corrected them likewise. That changed their energies by +0.04 eV at +1. In that cell they and the perfect crystal were last relaxed with four k-points in place of one, which by itself changed their energies by up to 0.01 eV. HSE06 wasn't run in that cell, and its energies at those charges are given the same changes. Any other charge takes the change of the nearest one that was repeated.", "As the Fermi level rises through the gap, the defect's charge goes from +1 to 0. (+1/0) is shallow: no deeper state of its electron was found, and a hydrogen-like model with a calculated band mass of 0.076 free-electron masses binds it by under 0.01 eV. No negative state was found to be stable in the gap.", "Counting from the valence-band top, the study from r²SCAN+rVV10's energies, in the same gap, has (+1/0) shallow, under 0.01 eV from the conduction-band bottom by a hydrogen-like model.", "The defect's own relaxation in HSE06 gained 0.00 eV at +1, 0.01 eV at 0 and 0.00 eV at −1.", "A shallow level's depth isn't the hybrid's own, since the model takes the mass and permittivity that the study in r²SCAN used."], "on DD-RSH-CAM": ["Our DFT code then relaxed the perfect cell and three of the defect's structures in DD-RSH-CAM, on the same lattice but without dispersion forces. The perfect cell's atoms hardly moved. The valence-band top and the gap of 1.15 eV are DD-RSH-CAM's by our DFT code for the crystal's own cell, whose atoms were relaxed likewise, but on a k-mesh and with its symmetry kept. That hardly changed the gap. DD-RSH-CAM's share of exact exchange falls from 100% at short range to 9% at long range, which is the inverse of the crystal's electronic permittivity, and is half way between at 0.4 Å.", "At each structure's end our DFT code searched for a lower electronic state, with the net spin free. The atoms were held in that search, so it can miss a state that is lower only once they have moved. For the states that count it found none more than 0.03 eV lower.", "With r²SCAN+rVV10, VASP also relaxed the states that are stable or nearly so in a larger supercell, of 96 atoms whose images lie 14.6 Å apart, and corrected them likewise. That changed their energies by +0.04 eV at +1. In that cell they and the perfect crystal were last relaxed with four k-points in place of one, which by itself changed their energies by up to 0.01 eV. DD-RSH-CAM wasn't run in that cell, and its energies at those charges are given the same changes. Any other charge takes the change of the nearest one that was repeated.", "As the Fermi level rises through the gap, the defect's charge goes from +1 to 0. (+1/0) is shallow: no deeper state of its electron was found, and a hydrogen-like model with a calculated band mass of 0.076 free-electron masses binds it by under 0.01 eV. No negative state was found to be stable in the gap.", "Counting from the valence-band top, the study from r²SCAN+rVV10's energies, in HSE06's gap of 1.0 eV, has (+1/0) shallow, under 0.01 eV from the conduction-band bottom by a hydrogen-like model.", "The defect's own relaxation in DD-RSH-CAM gained 0.00 eV at +1, 0.00 eV at 0 and 0.00 eV at −1.", "A shallow level's depth isn't the hybrid's own, since the model takes the mass and permittivity that the study in r²SCAN used."]}, "run_times": ["HSE06 single point, with a search for lower states, in our DFT code (48 atoms): 138 s on 8 vCPUs (AMD EPYC).", "HSE06 relaxation, with a search for lower states, in our DFT code, 4 runs (48 atoms): 60 to 634 s each on 8 vCPUs (AMD EPYC, Intel Xeon).", "HSE06 band edges of the host in our DFT code (8 atoms): 7 s on 16 vCPUs (AMD EPYC).", "HSE06 relaxation of the host's own cell in our DFT code (8 atoms): 22 s on 8 vCPUs (Intel Xeon).", "HSE06 band edges of the host in our DFT code (8 atoms): 18 s on 8 vCPUs (AMD EPYC).", "DD-RSH-CAM single point, with a search for lower states, in our DFT code (48 atoms): 179 s on 8 vCPUs (AMD EPYC).", "DD-RSH-CAM relaxation, with a search for lower states, in our DFT code, 4 runs (48 atoms): 82 to 594 s each on 8 vCPUs (AMD EPYC, Intel Xeon).", "DD-RSH-CAM band edges of the host in our DFT code (8 atoms): 8 s on 16 vCPUs (AMD EPYC).", "DD-RSH-CAM relaxation of the host's own cell in our DFT code (8 atoms): 57 s on 8 vCPUs (Intel Xeon).", "DD-RSH-CAM band edges of the host in our DFT code (8 atoms): 63 s on 8 vCPUs (Intel Xeon).", "HSE06 single point of a reference in our DFT code, 2 runs (1 to 2 atoms): 15 to 16 s each on 8 vCPUs (AMD EPYC).", "r²SCAN+rVV10 single point, with a search for lower states, in our DFT code, 2 runs (48 atoms): 31 to 60 s each on 8 vCPUs (AMD EPYC).", "r²SCAN+rVV10 single point of a reference in our DFT code, 2 runs (1 to 2 atoms): 3 to 8 s each on 8 vCPUs (AMD EPYC, Intel Xeon)."]}